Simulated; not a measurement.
{"formula": "Al2O3", "space_group": "R-3c", "property": "the electronic and static permittivities, Born charges and optical vibrations at Γ", "method": {"name": "the dielectric response, starting from the crystal as relaxed in HSE06+D3", "program": "our DFT code", "run_in": "HSE06+D3", "as_run": ["Our DFT code calculated the response to a field and the vibrations at Γ by perturbation theory in HSE06+D3, for the relaxed crystal."], "by_quantity": ["birefringence: HSE06+D3, of the electrons alone, at long wavelengths; in size", "refractive index: HSE06+D3, of the electrons alone, at long wavelengths"], "in_general": "Perturbation theory gives the electronic permittivity and, except in most magnets, the Born charges. Where it can't take the ground state's functional, another stands in. Harmonic vibrations give the ions' part. Against measurements, r²SCAN's electronic permittivity was typically 5% off (HSE06's 2%), at worst 31% high or 66% low, and the top frequency 3%. Across 120 crystals, r²SCAN's static permittivity was typically 4% off below 20, and 21% above. Our DFT code gives the electrons' response and force constants. A repeat uses VASP. Our own scripts take slopes where runs give only forces or Berry phases, impose symmetry and sum rules, find the modes, and apply Gonze and Lee's formulas."}, "notes": ["Our DFT code calculated the response to a field and the vibrations at Γ by perturbation theory in HSE06+D3, for the relaxed crystal."], "values": {"electronic_permittivity": 3.03, "static_permittivity": 9.5, "refractive_index": 1.74, "birefringence": 0.007, "lowest_optical_vibration_at_Γ_in_cm⁻¹": 317, "highest_vibration_at_Γ_without_the_longitudinal_shift_in_cm⁻¹": 782, "highest_vibration_at_Γ_with_the_longitudinal_shift_in_cm⁻¹": 930}, "structure": {"cell": {"a": 4.722, "c": 12.889}, "sites": [["Al", "12c", 0, 0, 0.1482], ["O", "18e", 0.3064, 0, 0.25]], "relaxed_in": "HSE06+D3", "starting_structure": "a measured one from the Crystallography Open Database"}, "notes_on_the_results": {"notes": ["Electronic permittivity ε∞, with the ions held: 3.04 in the plane of a and b and 3.01 along c, with a mean of 3.03. Well below the gap and above the vibrations, the mean gives a refractive index of 1.740, and the birefringence is 0.007, with the lower index for a field along c.", "Born charges in e, as means over directions: Al +2.97, O −1.98 (principal values −2.24, −2.09 and −1.62).", "Static permittivity, with the ions free and the cell held: 8.91 in the plane of a and b and 10.8 along c, with a mean of 9.54. Of the 6.51 that the ions add to the mean, 2.00 comes from the vibration at 409 cm⁻¹ (kinetic energy 66% O and 34% Al), 1.97 from that at 593 cm⁻¹ (73% O and 27% Al) and 1.67 from that at 451 cm⁻¹ (62% O and 38% Al). The lowest vibration that adds 0.1 or more is at 398 cm⁻¹ (75% Al and 25% O), and adds 0.15. The polar vibrations' mean frequency, weighted by what each adds and taken over inverse squares, is 477 cm⁻¹.", "Optical vibrations at Γ, without the longitudinal shift, run from 317 to 782 cm⁻¹, and number 27. The lowest one's kinetic energy is 97% Al, and the highest one's 99% O. With the field that a long polar wave brings, the highest frequency in any direction is 930 cm⁻¹, and that vibration's kinetic energy is 54% O and 46% Al."]}, "run_times": {"this_calculation": ["Our DFT code, HSE06+D3 DFPT Γ-point phonons with their ground state (10 atoms, 5×5×5 k-mesh): 6.2 min on 16 vCPUs (Intel Xeon).", "Our DFT code, HSE06 single point (10 atoms, 3×3×3 k-mesh): 3 s on 16 vCPUs (Intel Xeon).", "Our DFT code, HSE06 DFPT permittivity and Born charges with their ground state (10 atoms, 3×3×3 k-mesh, 4×4×4 k-mesh for the field's response in a reduced basis, 3×3×3 k-mesh for the exact exchange in that response): 92 s on 16 vCPUs (Intel Xeon).", "Together these used 2.1 vCPU-hours."]}}